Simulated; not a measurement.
{"step": "Mo(C6H6)(NH2)* → Mo(C6H6)* + NH2*", "abbreviations": {"C6H6": "benzene, C6H6"}, "face": "β-Mo₂N(001)", "about": "Part of a network of reactions for the thermal atomic layer deposition of Mo2N on itself. The slab was cut from the crystal at rev-vdW-DF2's lattice (a = 4.244, c = 7.987 Å), and is 10.3 Å thick, with its lowest 67% of atoms held and Mo and N outermost. In rev-vdW-DF2 it had the lowest surface energy of 12 endings with the film's own formula, of 8 low-index faces that aren't polar, each in its smallest cell. In rev-vdW-DF2's tests of this slab with Cl, CO and an adatom, a finer k-mesh than the energies' moved an energy of adsorption by up to 0.03 eV (1.3%), a wider cell (where the site was the same) by 0.01 eV (0.4%), and more held layers by 0.01 eV (0.6%), where the percentages are of those energies' mean size. In rev-vdW-DF2 3.5% of the bulk crystal's phonon modes are imaginary, down to 125i cm⁻¹, so it may distort, though this slab didn't. By that functional's static energies this ending would take up more N wherever the film is stable, so a lone fragment here binds to a face that would probably be partly covered. Vibrations are taken on a rigid slab, so by the reduced mass the stretch of a bond to one of its N, other than H's, can be a quarter or more too low. The film is taken to be this form of the crystal, though it may grow in another, or be amorphous.", "method": "Plane-wave PAW DFT in our DFT code. rev-vdW-DF2 made the structures and vibrations, from starts that learned potentials proposed, and r²SCAN+rVV10, optB88-vdW and RPBE are single points on those structures. optB88-vdW is close kin to rev-vdW-DF2, so their agreement shows little, and RPBE has no dispersion, so it binds large fragments too weakly. A star marks what is adsorbed. Each fragment is alone in its cell on a clean face, where a film that grows is crowded and rough. Energies are electronic, with no zero-point energy unless they say so. The slab is Mo72N36, with its lowest 72 atoms held, in a cell of 1.08 nm² by 27.5 Å, with a dipole correction. Its k-mesh is 2×2 shifted for structures and 3×3 shifted for energies, which are extrapolated from a Gaussian smearing of 0.2 eV. Each energy had a search for lower electronic states. rev-vdW-DF2's also tested for a magnet, and the other methods have spin only where it found one. Wavenumbers are with the slab held still, so by the reduced mass the stretch of a bond to one of its atoms is too low, by up to about half where that atom is much the lighter. Reactants and products are each at their lowest found, and apart, from runs that aren't among those timed here. Atoms count as bonded within 1.22 times the sum of their covalent radii plus 0.1 Å, and hollows of different stacking aren't told apart.", "search": "The learned potential PET-MAD began 18 scans and 40 guesses with the bonds half made, and refined the lowest, which it also tried at 24 other places. Another learned potential climbed from 32 copies of the lowest tops. DFT tried 2 of the lowest paths, and a lower one may exist. Moves between sites and conformers are taken to be faster than the step. One calculator jumped between all these structures, which is the likely cause of any warning on its trajectory's energy.", "known_errors": ["Against 15 barriers of small molecules on Ru, Rh, Ir and NiAl, derived from measurements (three are those of functionals that match molecular beams, one of them RPBE), the mean absolute error was 0.41 eV (46% of the mean size) in rev-vdW-DF2, 0.50 (55%) in r²SCAN+rVV10, 0.35 (39%) in optB88-vdW and 0.16 (18%) in RPBE. On average rev-vdW-DF2 put the 7 from the gas 0.56 eV (77%) too low, the 5 splittings on the surface 0.29 eV (31%) too low and the 3 recombinations 0.28 eV (22%) too high. In rev-vdW-DF2, 29 differences between them of over 0.2 eV (0.87 on average) were 58% off, and 86% had the right sign. So rev-vdW-DF2 missed our pass mark (0.2 eV and 25%, with differences under 50% off and 85% right in sign). RPBE met it. Trends between faces are barely tested. No measured case had a halogen, a precursor or a large ligand, or was on Mo or a silicide.", "In all 26 whole reactions that were checked against tabulated enthalpies (of metal halides, carbonyls and RuO₄), all four methods put the way from the gaseous precursor to the film too far uphill, by a mean 1.6 to 1.9 eV a molecule (47% to 57% of the mean size). Their spread doesn't show this error, and how it's shared among the steps is unknown.", "A random 162 steps were searched again on PET-MAD alone, about three times as hard and from another seed. In rev-vdW-DF2 its top was over 0.1 eV lower (about 14% of a typical barrier) in 24, and that much higher in 11. Only 10 of the lower ones were converged saddles that lead to the products, and those were at most 0.5 eV lower.", "As a test of the program alone, VASP made r²SCAN+rVV10 single points on the same structures for 1099 steps of smaller fragments without spin. Its barriers differed from our DFT code's by a mean 0.004 eV (0.6% of their mean size), and by at most 0.03."], "outcome": "The top is a saddle that was converged on DFT's forces, with a negative curvature along its mode. DFT relaxations from its two sides gave the structures before and after it. Those could stop at 0.05 eV/Å, so either may be a shelf and no true minimum.", "top_above_the_reactants_eV": {"rev-vdW-DF2": 0.71, "r²SCAN+rVV10": 0.68, "optB88-vdW": 0.68, "RPBE": 0.72, "range": "0.04 eV, 6% of their mean size (0.03 eV without RPBE)"}, "reaction_energy_eV": {"rev-vdW-DF2": 0.33, "r²SCAN+rVV10": 0.34, "optB88-vdW": 0.28, "RPBE": 0.26, "range": "0.08 eV, 26% of their mean size (0.06 eV without RPBE)", "signs": "agree"}, "rates": {"about": "By transition-state theory, at kT/h over the highest in free energy of the top and the two sides, with no tunnelling, diffusion or count of equivalent paths. Where two fragments meet, a constant is per site, and is to be multiplied by both coverages. The adsorbate's atoms vibrate harmonically on a rigid slab, with imaginary modes and those under 50 cm⁻¹ raised to that, which understates the entropy of what is loosely bound.", "°C": [200, 300, 400], "forward": {"rev-vdW-DF2_zero_point_change_to_the_top_eV": -0.03, "rev-vdW-DF2_prefactor_over_the_top_at_300_°C_per_s": "7.2e+12", "log10_rate_constant_per_s": {"rev-vdW-DF2": [5.6, 6.9, 7.8], "r²SCAN+rVV10": [5.9, 7.1, 8.0], "optB88-vdW": [5.9, 7.1, 8.0], "RPBE": [5.4, 6.8, 7.7], "range": [0.5, 0.3, 0.3], "range_without_RPBE": [0.3, 0.2, 0.2]}}, "backward": {"rev-vdW-DF2_zero_point_change_to_the_top_eV": -0.03, "rev-vdW-DF2_prefactor_over_the_top_at_300_°C_per_s": "1.1e+12", "log10_rate_constant_per_s": {"rev-vdW-DF2": [8.3, 9.0, 9.5], "r²SCAN+rVV10": [8.7, 9.3, 9.7], "optB88-vdW": [8.1, 8.8, 9.3], "RPBE": [7.3, 8.2, 8.8], "range": [1.4, 1.1, 0.9], "range_without_RPBE": [0.6, 0.5, 0.4]}}}, "in_rev-vdW-DF2": {"apart": {"Mo(C6H6)(NH2)*": "Mo to 4 Mo; C to 1 Mo; N to 1 Mo", "Mo(C6H6)*": "Mo to 4 Mo", "NH2*": "N to 2 Mo"}, "along_the_path": {"before": {"eV_against_the_top_on_the_structures_mesh": -0.72, "parting_Mo1–N14_Å": 2.12, "bonded": "Mo to 4 Mo; C to 1 Mo; N to 1 Mo"}, "top": {"eV_against_the_top_on_the_structures_mesh": 0.0, "parting_Mo1–N14_Å": 2.72, "bonded": "Mo to 4 Mo; C to 1 Mo; N to 2 Mo"}, "after": {"eV_against_the_top_on_the_structures_mesh": -0.26, "parting_Mo1–N14_Å": 3.51, "bonded": "Mo to 4 Mo; N to 2 Mo"}}, "at_the_top": {"bonds_to_the_slab_Å": {"Mo1–Mo(s)": [2.55, 2.79, 2.88, 3.11], "C6–Mo(s)": [2.66], "N14–Mo(s)": [2.2, 2.37]}, "own_bonds_Å": {"Mo1–C2": 2.31, "Mo1–C4": 2.26, "C2–C4": 1.43, "Mo1–C6": 2.26, "C4–C6": 1.44, "Mo1–C8": 2.27, "C6–C8": 1.44, "Mo1–C10": 2.31, "C8–C10": 1.42, "Mo1–C12": 2.31, "C2–C12": 1.42, "C10–C12": 1.42}, "bader_charge_e": -0.43, "bader_charges_e": {"Mo1": 0.67, "C2": -0.12, "C4": -0.14, "C6": -0.22, "C8": -0.12, "C10": -0.13, "C12": -0.13, "N14": -1.18}, "work_function_eV": {"clean": 4.15, "with_it": 3.57}, "d_band_centre_of_the_bonded_atoms_when_clean_eV": -0.31, "largest_move_of_a_slab_atom_Å": 0.32, "wavenumbers_cm-1": "130i 60 82 86 130 134 147 224 325 326 340 401 413 425 567 581 587 589 654 757 769 791 817 838 850 878 934 964 977 992 1077 1113 1119 1283 1359 1390 1393 1445 1453 1468 2863 3082 3087 3096 3104 3106 3312 3429", "structure_Å": "Mo1 0.00 0.00 1.61; C2 0.77 -1.08 3.50; H3 1.80 -1.34 3.73; C4 -0.03 -1.96 2.73; H5 0.35 -2.94 2.44; C6 -1.39 -1.60 2.39; H7 -2.08 -2.38 2.00; C8 -1.91 -0.33 2.81; H9 -2.94 -0.05 2.57; C10 -1.09 0.55 3.57; H11 -1.47 1.53 3.85; C12 0.24 0.18 3.90; H13 0.88 0.88 4.43; N14 1.36 2.35 1.50; H15 0.53 2.59 2.06; H16 2.17 2.27 2.12; Mo(s) -1.70 -1.83 -0.24; Mo(s) 1.23 1.13 -0.32; Mo(s) -1.81 1.04 -0.24; Mo(s) 1.23 -1.83 -0.24; Mo(s) 1.32 3.98 -0.22"}}, "run_times": ["a search for a fragment's poses with the learned potential PET-MAD (124 atoms): 853 s on 16 vCPUs (AMD EPYC).", "a search for a step's saddles with the learned potential PET-MAD (124 atoms): 878 s on 16 vCPUs (AMD EPYC).", "rev-vdW-DF2 search for a saddle and its ends in our DFT code, with the learned potential PET-MAD choosing the steps (124 atoms): 2,960 s on 16 vCPUs (Intel Xeon).", "rev-vdW-DF2 relaxation of a slab in our DFT code (108 atoms): 56 s on 16 vCPUs (AMD EPYC).", "rev-vdW-DF2 single point on a slab in our DFT code, with a search for lower electronic states, 3 runs (108 to 124 atoms): 31 to 1,487 s each on 16 vCPUs (AMD EPYC, Intel Xeon).", "r²SCAN+rVV10 single point on a slab in our DFT code, with a search for lower electronic states, 2 runs (108 to 124 atoms): 227 to 810 s each on 16 vCPUs (AMD EPYC, Intel Xeon).", "optB88-vdW single point on a slab in our DFT code, with a search for lower electronic states, 2 runs (108 to 124 atoms): 82 to 95 s each on 16 vCPUs (AMD EPYC, Intel Xeon).", "RPBE single point on a slab in our DFT code, with a search for lower electronic states, 2 runs (108 to 124 atoms): 84 to 122 s each on 16 vCPUs (Intel Xeon).", "searches for saddles and their ends with a learned potential, and not DFT (124 atoms): 21 s on one shared H100.", "rev-vdW-DF2 force constants of an adsorbate by finite differences in our DFT code, 3 runs (124 atoms): 603 to 2,387 s each on 16 vCPUs (AMD EPYC, Intel Xeon)."]}